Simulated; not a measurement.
{"formula": "AgZn", "space_group": "Pm-3m", "property": "surface energy and work function", "of": {"face": "(1 1 1)", "terminations": ["Zn, with Ag at 0.91 Å beneath it as cut", "Ag, with Zn at 0.91 Å beneath it as cut"]}, "method": {"name": "r²SCAN on a slab", "program": "dft", "known_error": "In our r²SCAN tests, work functions were 0.2 eV too low on average and up to 0.7 (37 faces of 16 crystals), and five elements' mean surface energies within 21% of measurement; compounds' are untested."}, "notes": ["The surface stress is rough: in our test on one face of a metal, it went from 0.8 to 1.9 N/m with the mesh and the thickness.", "The cut breaks 35.1 Ag–Zn (2.72 Å), 17.6 Ag–Ag (3.14 Å) and 17.6 Zn–Zn (3.14 Å) bonds per nm², for the two new faces together.", "The slab's two sides differ, so its energy and stress are their means, and any pair of numbers is in the order of the terminations.", "The slab is bare and stoichiometric. A learned potential (PET-OMat) chose its cut and starting positions, from which r²SCAN relaxed it, with its middle held. A reconstruction may have been missed, and no other thickness was tried.", "The remaining notes are on the crystal's structure and ground state.", "A real form can lie above another if it is made at high pressure or temperature. DFT can also misrank two forms, as r²SCAN puts rutile above anatase, and hcp Co above bcc."], "values": {"mean_surface_energy_J_per_m2": 1.18, "work_function_eV": [4.25, 4.11], "mean_tensile_surface_stress_averaged_over_directions_N_per_m": 0.7, "outer_atoms_move_out_from_slab_middle_A": [{"Zn": -0.24}, {"Ag": -0.22}]}, "structure": {"cell": {"a": 3.141}, "sites": [["Ag", "1a", 0, 0, 0], ["Zn", "1b", 0.5, 0.5, 0.5]], "relaxed_in": "r²SCAN", "starting_structure": "a measured one from the Crystallography Open Database", "slab": {"atoms": 18, "thickness_A": 16.3, "surface_cell": {"a": 4.44, "b": 4.44, "gamma": 60.0}}}, "ground_state": {"method": "r²SCAN", "program": "dft", "energy_above_hull_meV_per_atom": 17, "magnetic_order": "none"}, "notes_on_the_results": {"notes": ["Another cut of this face gives 1.14 J/m².", "Another cut of this face gives 1.16 J/m².", "The remaining notes are on the crystal's structure and ground state.", "Another structure of this formula, one from the Materials Project in space group Pm, lies 8 meV per atom below the crystal."]}, "run_times": {"this_property": ["The learned potential PET-OMat, first guess at the structure, which DFT may not use (2 atoms): 11 s on 4 vCPUs (AMD EPYC).", "The learned potential PET-OMat, screening and relaxations of candidate slabs, 3 runs (at most 112 atoms): from 35 s (1 face) to 2.4 min (7 faces) on 16 vCPUs (AMD EPYC), summing to 3.7 min.", "r²SCAN relaxation in a fixed cell, 6 runs (cell with vacuum): from 13 s (10 atoms, 144 k-points, 5 steps) to 59 s (36 atoms, 45 k-points, 7 steps) on 16 vCPUs (AMD EPYC), summing to 2.9 min.", "r²SCAN single point, 5 runs (cell with vacuum): from 14 s (14 atoms, 234 k-points) to 55 s (36 atoms, 104 k-points) on 16 vCPUs (AMD EPYC), summing to 2.7 min.", "r²SCAN single point, 6 runs: from 10 s (2 atoms, 6,804 k-points) to 59 s (4 atoms, 3,744 k-points) on 4 vCPUs (AMD EPYC), summing to 2.8 min.", "Together these used 2.7 vCPU-hours.", "These runs were for 6 cuts of its faces together."]}}